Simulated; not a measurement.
{"formula": "SrAg2SnSe2S2", "space_group": "C2", "property": "Seebeck coefficient against doping and temperature", "of": {"carriers": "holes"}, "method": {"name": "Boltzmann equation at a constant relaxation time, on r²SCAN's bands with spin–orbit coupling and without rVV10", "program": "The DFT code and BoltzTraP2 26.3.1", "known_error": "In our tests on 18 doped crystals with gaps under 1 eV in r²SCAN, it missed 76 measured coefficients by 24 μV/K in the median, and nine in ten by under 100."}, "notes": ["BoltzTraP2 interpolated the bands from 218 k-points that symmetry leaves distinct, and misses further points near the edges by about 1 meV.", "The undoped values hang on the gap, and the coefficient above all on the assumption that electrons and holes have the same relaxation time. At 300 K they hold only for a perfect crystal, since a real one's defects can outnumber so few carriers.", "Each mass is that of one parabolic band with as many holes and the same conductivity or Seebeck coefficient. Those are of the holes alone, and count the undoped crystal's own among them.", "The values without an axis are for grains of all orientations side by side. In so low a symmetry the axes are the conductivity's principal ones, which are found anew at each doping and temperature.", "While one sign of carrier conducts, the coefficient depends on how the relaxation time changes with energy, and not on its length. The second set of values has scattering in proportion to the density of states, which in doped crystals missed measurements by more, nearly always falling short, and sometimes had the wrong sign.", "The highest power factor is sought among the dopings of 10¹⁷ to 10²¹ per cm³ that give the coefficient the carriers' own sign, and leave the Fermi level within 0.5 eV of the gap.", "Doping only moves the Fermi level in the static crystal's bands, which is crude at 10²¹ per cm³. Phonon drag and polarons are left out, and whether the crystal can be so doped or so heated isn't calculated.", "The remaining notes are on the crystal's structure and ground state.", "r²SCAN+rVV10 puts Cu's and Ag's filled d levels too high, so such a compound's gap is typically 0.6 to 1.1 eV too narrow, and can close."], "caution": "Some of these results are doubtful; see the notes after them.", "values": {"net_doping_per_cm3": [1e+18, 1e+19, 1e+20, 1e+21], "seebeck_coefficient_microvolt_per_K": {"300 K": [387, 199, 63, null], "600 K": [287, 282, 116, null], "900 K": [40, 262, 158, null]}, "seebeck_coefficient_with_scattering_by_density_of_states_microvolt_per_K": {"300 K": [335, 153, 36, null], "600 K": [163, 228, 74, null], "900 K": [-54, 176, 106, null]}, "seebeck_coefficient_by_axis_microvolt_per_K": {"best conducting": {"300 K": [388, 199, 63, null], "600 K": [344, 283, 116, null], "900 K": [-5, 287, 157, null]}, "second": {"300 K": [387, 198, 62, null], "600 K": [256, 281, 116, null], "900 K": [137, 246, 158, null]}, "third": {"300 K": [387, 198, 63, null], "600 K": [216, 281, 118, null], "900 K": [-55, 229, 160, null]}}, "conductivity_over_relaxation_time_1e18_per_ohm_m_s": {"300 K": [0.07, 0.69, 6.3, null], "600 K": [0.094, 0.66, 6.1, null], "900 K": [0.41, 0.73, 5.9, null]}, "conductivity_over_relaxation_time_by_axis_1e18_per_ohm_m_s": {"best conducting": {"300 K": [0.095, 0.94, 8.6, null], "600 K": [0.12, 0.9, 8.3, null], "900 K": [0.56, 0.96, 8.0, null]}, "second": {"300 K": [0.086, 0.85, 7.7, null], "600 K": [0.12, 0.81, 7.5, null], "900 K": [0.47, 0.91, 7.2, null]}, "third": {"300 K": [0.029, 0.29, 2.6, null], "600 K": [0.042, 0.27, 2.5, null], "900 K": [0.22, 0.32, 2.4, null]}}, "undoped_seebeck_coefficient_microvolt_per_K": {"300 K": -100, "600 K": -49, "900 K": -14}, "undoped_seebeck_coefficient_with_scattering_by_density_of_states_microvolt_per_K": {"300 K": -293, "600 K": -158, "900 K": -93}, "undoped_seebeck_coefficient_by_axis_microvolt_per_K": {"best conducting": {"300 K": -171, "600 K": -99, "900 K": -58}, "second": {"300 K": 67, "600 K": 67, "900 K": 87}, "third": {"300 K": -261, "600 K": -153, "900 K": -106}}, "undoped_conductivity_over_relaxation_time_1e18_per_ohm_m_s": {"300 K": 0.00075, "600 K": 0.072, "900 K": 0.41}, "undoped_conductivity_over_relaxation_time_by_axis_1e18_per_ohm_m_s": {"best conducting": {"300 K": 0.001, "600 K": 0.099, "900 K": 0.57}, "second": {"300 K": 0.00082, "600 K": 0.078, "900 K": 0.45}, "third": {"300 K": 0.0004, "600 K": 0.039, "900 K": 0.22}}, "undoped_carriers_of_each_sign_per_cm3": {"300 K": 4500000000000000.0, "600 K": 4.7e+17, "900 K": 3.1e+18}, "fermi_level_below_the_valence_band_top_eV": {"300 K": [-0.05, 0.02, 0.16, null], "600 K": [-0.15, -0.03, 0.15, null], "900 K": [-0.19, -0.1, 0.12, null]}, "conductivity_mass_in_electron_masses": {"300 K": [0.4, 0.41, 0.45, null], "600 K": [0.43, 0.43, 0.46, null], "900 K": [0.45, 0.46, 0.48, null]}, "seebeck_mass_in_electron_masses": {"300 K": [0.44, 0.44, 0.46, null], "600 K": [0.45, 0.45, 0.47, null], "900 K": [0.46, 0.46, 0.47, null]}, "highest_power_factor_over_relaxation_time_1e10_W_per_m_K2_s": {"300 K": 3.0, "600 K": 8.3, "900 K": 15}, "doping_at_that_power_factor_per_cm3": {"300 K": 3e+19, "600 K": 7e+19, "900 K": 1e+20}, "seebeck_coefficient_at_that_power_factor_microvolt_per_K": {"300 K": 131, "600 K": 135, "900 K": 136}, "gap_of_these_bands_eV": 0.37}, "structure": {"cell": {"a": 10.641, "b": 7.027, "c": 7.218, "beta": 132.26}, "sites": [["Ag", "4c", 0.1878, 0, 0.6705], ["Sr", "2a", 0, -0.0101, 0], ["Sn", "2b", 0, 0.5036, 0.5], ["Se", "4c", 0.1782, 0.2902, 0.8809], ["S", "4c", 0.1791, 0.6978, 0.485]], "relaxed_in": "r²SCAN+rVV10", "starting_structure": "a calculated one from the Open Quantum Materials Database"}, "ground_state": {"method": "r²SCAN+rVV10", "program": "dft", "energy_above_hull_meV_per_atom": 25, "magnetic_order": "none"}, "notes_on_the_results": {"notes": ["The undoped crystal's own electrons and holes change the coefficient by 10 μV/K or more up to 10¹⁸ per cm³ at 600 K and up to 10¹⁹ at 900 K, and the second set's often at heavier doping and lower temperature too. Those values hang on the gap, and on giving electrons and holes the same relaxation time. r²SCAN usually makes a gap too narrow. HSE06 gives these bands a gap of 0.83 eV.", "The bands have a gap of 0.37 eV, against a gap of 0.37 eV without spin–orbit coupling.", "Within 0.3 eV of their top, the valence bands have maxima at the zone-boundary point k = (1, 0, 0) (one valley). Here k is in the reciprocal axes of the conventional cell. Valleys with a barrier of under 15 meV between them count as one.", "A null Seebeck coefficient at one doping is where the Fermi level would lie over 0.5 eV beyond the gap, which wasn't calculated."]}, "run_times": {"this_property": ["r²SCAN single point, 2 runs (8 atoms): 14 s (60 k-points) and 22 s (192 k-points) on 4 vCPUs (AMD EPYC).", "r²SCAN single point with band energies (8 atoms, 108 k-points, bands at 164 k-points): 20 s on 16 vCPUs (AMD EPYC).", "r²SCAN single point with band energies (8 atoms, 108 k-points, bands at 10 k-points): 20 s on 4 vCPUs (AMD EPYC).", "r²SCAN+SOC single point with band energies, 4 runs (8 atoms, 100 k-points): from 14 s (bands at 5 k-points) to 32 s (bands at 57 k-points) on 16 vCPUs, summing to 1.7 min.", "BoltzTraP2, band interpolation and Boltzmann transport (8 atoms, 6 bands, 218 irreducible k-points): 11 s on 4 vCPUs (Intel Xeon).", "BoltzTraP2, band interpolation and search for valleys (8 atoms, 6 bands, 218 irreducible k-points): 9 s on 4 vCPUs (Intel Xeon).", "Together these used 37 vCPU-minutes."]}}